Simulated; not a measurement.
{"formula": "K3Tl2NpS6", "space_group": "C2/m", "property": "band gap", "method": {"name": "HSE06, without phonons or spin–orbit coupling", "program": "dft", "known_error": "In our tests HSE06 left no gap in two magnets that are measured to have one of about 1 eV or more."}, "notes": ["The calculation keeps the crystal's symmetry, so it could miss a gap that needs orbitals or charges to order, or atoms to pair.", "The remaining notes are on the crystal's structure and ground state.", "A partly filled 5f shell has several states in r²SCAN, and a calculation can end in one that is up to 0.1 eV per atom above the lowest, with another gap and another ranking of the magnetic orders.", "The ground state's moments on neptunium are the spins alone, without the orbital moments that spin–orbit coupling brings. The real moments on neptunium, and their order, may be quite different, or they may vanish.", "r²SCAN+rVV10 can give a metal moments that are too large, or that the real one lacks, and can choose the wrong order."], "caution": "Some of these results are doubtful; see the notes after them.", "values": {"band_gap_eV": 0.0}, "structure": {"cell": {"a": 7.042, "b": 12.202, "c": 7.639, "beta": 107.76}, "sites": [["K", "2a", 0, 0, 0], ["K", "4g", 0, 0.3268, 0], ["Tl", "4h", 0, 0.1655, 0.5], ["Np", "2d", 0, 0.5, 0.5], ["S", "4i", 0.2508, 0, 0.7102], ["S", "8j", 0.2293, 0.3399, 0.7071]], "relaxed_in": "r²SCAN+rVV10", "starting_structure": "a calculated one from the Alexandria database"}, "ground_state": {"method": "r²SCAN+rVV10", "program": "dft", "energy_above_hull_meV_per_atom": 70, "band_gap_eV": 0.0, "band_gap_with_spin_orbit_eV": 0.0, "magnetic_order": "antiferromagnetic", "kind_of_order_is_decided_in_this_method": false}, "notes_on_the_results": {"notes": ["HSE06's state is the lower of two that were found with the d or f orbitals filled differently, by 11 meV per atom.", "The remaining notes are on the crystal's structure and ground state.", "The magnetic order is undecided, since the lowest states are too close to rank with confidence.", "The ground state's Fermi level lies about 0.4 eV above a gap of about 0.4 eV, with 2 electrons between them for every 24 atoms. r²SCAN puts the filled 5f levels of neptunium too high and the empty ones too low, which can close a gap."]}, "run_times": {"this_property": ["HSE06 single point with band energies, 2 runs (24 atoms, 30 k-points, bands at 10 k-points, spin-polarised): 17 to 48 min each on 32 vCPUs (Intel Xeon).", "PBEsol+U single point, 3 runs (24 atoms, 4 k-points, spin-polarised): 14 to 78 s each on 4 vCPUs (Intel Xeon), summing to 2.4 min.", "PBEsol+U single point (24 atoms, 4 k-points, spin-polarised): 59 s on 16 vCPUs (Intel Xeon).", "PBEsol+U search for the lowest filling of the orbitals (24 atoms, 4 k-points, spin-polarised, light settings): 3.6 min on 4 vCPUs (Intel Xeon).", "Together these used 35 vCPU-hours."]}}